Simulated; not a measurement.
{"formula": "BaPdSn", "space_group": "P2_1/c", "property": "Mössbauer parameters", "of": {"nucleus": "119Sn"}, "method": {"name": "r²SCAN", "program": "dft", "known_error": "In our tests its isomer shifts missed 27 measured ones by 0.12 mm/s on average, and its splittings were typically a quarter off, and too large for tin(II)."}, "notes": ["The parameters are for atoms at rest. Velocities are for the γ ray of 23.87 keV. The splitting has the sign of eQVzz, for the excited level's tabulated quadrupole moment Q of −132 mb (Stone, IAEA, INDC(NDS)-0833, 2021).", "The isomer shift is against CaSnO₃ or SnO₂, from the density at the nucleus by a straight line that is fitted to the measured shifts of 27 sites. How well it ranks similar crystals hasn't been tested.", "Spin–orbit coupling is left out, which can move the gradients at and beside Sn. In our tests it moved some heavy elements' by next to nothing, and Bi's in Bi₂Se₃ by over half."], "values": {"sites": {"Sn": {"isomer_shift_mm_per_s": 1.94, "quadrupole_splitting_mm_per_s": -1.37, "Vzz_1e21_V_per_m2": 15.0, "asymmetry": 0.79, "Vzz_axis": "at 68° to its shortest bond (to Pd)"}}}, "structure": {"cell": {"a": 6.839, "b": 7.072, "c": 8.575, "beta": 122.19}, "sites": [["Ba", "4e", 0.2127, 0.1401, 0.4138], ["Pd", "4e", 0.3807, 0.6024, 0.3263], ["Sn", "4e", 0.2607, 0.6293, 0.5753]], "relaxed_in": "r²SCAN", "starting_structure": "a calculated one from the Open Quantum Materials Database"}, "ground_state": {"method": "r²SCAN", "program": "dft", "energy_above_hull_meV_per_atom": 0, "magnetic_order": "none"}, "notes_on_the_results": {"notes": ["By Löwdin's projections, Sn's valence shell holds 1.41 s and 2.87 p electrons, of which the p orbital along the axis of Vzz holds 0.85 electrons, and the two across it 1.01 each on average. These counts move charge from anions to cations, so they compare only between sites with like neighbours, and to about 0.03 electron. In our tests an imbalance of under 0.2 electron followed the gradient poorly. In a few test crystals an s electron was worth about +3.6 mm/s of shift, and a p electron −0.4."]}, "run_times": {"this_property": ["r²SCAN single point with electric field gradients, 2 runs (12 atoms): 17 s (280 k-points) and 27 s (540 k-points) on 16 vCPUs (AMD EPYC).", "r²SCAN single point (12 atoms, 280 k-points): 28 s on 16 vCPUs (AMD EPYC).", "Together these used 19 vCPU-minutes."]}}